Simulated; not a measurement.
{"formula": "CsSnCl3", "space_group": "Pm-3m", "property": "refractive index and optical absorption", "method": {"name": "r²SCAN+rVV10 by independent particles, moved to HSE06's gap, without excitons, local fields, phonons or spin–orbit coupling", "program": "dft", "known_error": "In our tests on 54 crystals with direct gaps over 1.2 eV, it missed the refractive index measured below the gap by 3% on average, while Abbe numbers were about a quarter too high, and absorption near the edge was often only half the measured."}, "notes": ["The onsets share the error of HSE06's gap. In our tests on 31 oxides and halides of Zn, Cd, Ga, In, Ge, Sn or Sb, HSE06's gap was nearly always narrower than the measured one, by 0.55 eV on average.", "If this is a halide perovskite, its gap with the coupling is far too narrow: in our tests by 0.5 eV with germanium, and in static cubic cells by 1.1 to 2.1 with tin and 1.5 with lead.", "The remaining notes are on the crystal's structure and ground state.", "A real form can lie above another if it is made at high pressure or temperature. DFT can also misrank two forms, as r²SCAN puts rutile above anatase, and hcp Co above bcc.", "With spin–orbit coupling a gap in r²SCAN+rVV10 is usually too narrow, so it needn't be nearer the real one than the gap without."], "caution": "Some of these results are doubtful; see the notes after them.", "values": {"refractive_index_at_long_wavelengths": 2.25, "electronic_permittivity": 5.06, "refractive_index_at_589_nm": 2.4, "abbe_number": null, "onset_of_direct_absorption_at_1_per_μm_eV": 1.17, "onset_above_band_gap_eV": 0.03, "onset_of_direct_absorption_at_10_per_μm_eV": 2.27, "direct_absorption_at_589_nm_per_μm": 8.4, "efficiency_of_an_ideal_solar_cell_0.5_μm_thick_by_direct_absorption_percent": 32.0}, "structure": {"cell": {"a": 5.521}, "sites": [["Cs", "1a", 0, 0, 0], ["Sn", "1b", 0.5, 0.5, 0.5], ["Cl", "3c", 0, 0.5, 0.5]], "relaxed_in": "r²SCAN+rVV10", "starting_structure": "a calculated one from the Materials Project"}, "measured": ["The measured optical gap is 2.83 eV, at room temperature, by diffuse reflectance, on a powder, taken here to be of the form with space group Pm-3m (Karmakar et al., Chemical Science, 2020).", "A measured optical gap includes the effect of vibrations, which usually narrow it, by as much as 1 eV in the widest gaps. The exciton's binding lowers it too, and only some calculations include that. It can lie above a calculated one where the gap is indirect or forbidden, or where it is read from a Tauc plot, which depends on the kind of transition that is assumed."], "ground_state": {"method": "r²SCAN+rVV10", "program": "dft", "energy_above_hull_meV_per_atom": 27, "magnetic_order": "none"}, "notes_on_the_results": {"notes": ["Every transition is moved up by 0.33 eV, which makes the least direct gap 1.14 eV, as in HSE06. That is also its band gap.", "The transition across r²SCAN+rVV10's least direct gap, at R, is allowed: its Kane energy 2|p|²/m is 9.54 eV, as a mean over polarisations. That is summed over the 3 transitions within about 0.03 eV of the lowest.", "Up to 8 eV, the mean ε₂, smoothed, has peaks of 4.2 at 3.1 eV and 2.8 at 6.3 eV.", "Light of 589 nm lies above the direct gap, so the index there is the real part of a complex one, which we haven't tested and which can change fast with the wavelength. The index rises by 0.0209 from 656 to 486 nm, for an Abbe number of 67.1, which doesn't count, since the crystal absorbs at or near those wavelengths.", "Sunlight (AM1.5G) offers 42.7 mA/cm² above the band gap of 1.14 eV, of which a film 500 nm thick on a mirror, with no reflection at its front, absorbs 40.8. With only the radiative loss of a perfect absorber with that gap, a film's efficiency would be 32.0%.", "Spin–orbit coupling, which is left out, narrows the least direct gap by 0.36 eV, and may move the onsets by as much. The absorption at 589 nm could then be much stronger. A solar cell's efficiency could be far from this one.", "The remaining notes are on the crystal's structure and ground state.", "The crystal lies 27 meV per atom above another structure of this formula, a measured one (COD 1527954) in space group P2_1/c.", "At its size, the gap in r²SCAN+rVV10 is typically 20 to 40% too narrow, by our tests, and can be under half the real one."]}, "run_times": {"this_property": ["HSE06 single point with band energies (5 atoms, 5×5×5 k-mesh, bands at 1 k-point): 15 s on 16 vCPUs (Intel Xeon).", "r²SCAN+rVV10 single point with independent-particle optics, 2 runs (5 atoms, 256 k-points): 9 s (1 k-point for the optics, 9 empty bands) and 41 s (30 empty bands) on 4 vCPUs (AMD EPYC).", "Together these used 7.3 vCPU-minutes."]}}